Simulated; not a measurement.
{"material": "amorphous SiO₂/largely crystalline HfO₂ with an oxide layer of 75% W and 25% Sr", "family": "dipole layers between amorphous silica and largely crystalline hafnia", "design": {"dopant": "W", "codopant": "Sr", "share": 25}, "added_cations_1e14_per_cm2": {"Sr": 1.81, "W": 5.44}, "method": "Learned potentials made this structure. NEP89 quenched the two films, and PET-MAD relaxed them, and then, with every mass set to 25 u, melted the middle of the stack at 5000 K, held it at 3200 K for 4.5 ps, cooled it to 1400 K in 9 ps and then to 100 K, and relaxed it. r²SCAN at 500 eV (PAW, Γ point, dipole correction) then relaxed it for up to 12 steps, towards 0.12 eV/Å. Atoms tagged 0 stayed where the potentials put them, and those tagged 2 moved as one body. The undoped stacks' and crystalline oxides' values were calculated beforehand in the DFT code, with the same PAW files. A threshold shift is the vacuum step of a blank, which is the same stack with a layer of HfO₂, less this stack's.", "check_against_measurements": "This method missed its check: for six elements, differences between mean shifts were 0.32 V off, where 0.25 was allowed and predicting no change gives 0.44. That supports a large change's direction, and not its size. The other quantities are unchecked. Measured with Sr alone, in other stacks: the most negative of five caps of unknown dose (Kirsch et al., Applied Physics Letters, 2008), whose shifts were 0.25 to 0.6 V in size (Sivasubramani et al., VLSI Symposium 2007). No measured shift was compared for W.", "limits": "There is no silicon channel, gate metal or fixed charge, and the layer was put at the interface by hand. The potentials have no explicit long-range electrostatics. PET-MAD's energies favour large dipoles more than r²SCAN's do, so it probably exaggerates differences between layers. The slab's free faces can set its gap. The melt's height is fixed by an assumed volume for each oxide, which the added thickness mostly repeats.", "note": "This is one small glass. Its step scatters from glass to glass by 0.6 to 1.2 V, depending on the layer, so only the mean of many is a prediction. A state's shares are as the DFT code divides it among the atoms, and another division would give other shares.", "zero_of_the_shifts": "The blank only adds HfO₂ to HfO₂, which should shift nothing, yet its vacuum step lies 0.26 ± 0.05 V from that of the stack with no layer, for an unknown cause. So the zero of these shifts is unsure by about that much, and those from the blank were mostly more negative than the measured ones.", "threshold_shift_of_all_cells_V": {"mean": -0.501, "standard_error": 0.077, "cells": 128, "mean_from_the_stack_with_no_layer": -0.236}, "r2SCAN": {"vacuum_step_hafnia_less_silica_eV": 0.428, "slab_gap_eV": 2.821, "highest_filled_state_shares": {"O": 0.95, "Si": 0.0, "Hf": 0.05, "Sr": 0.0, "W": 0.0}, "lowest_empty_state_shares": {"O": 0.38, "Si": 0.01, "Hf": 0.03, "Sr": 0.0, "W": 0.56}, "threshold_shift_V": -1.972, "largest_force_left_eV_per_angstrom": 0.095, "dopants": {"Sr": {"effective_coordination_number": 4.1, "oxygen_bond_angstrom": 2.506, "share_of_its_oxygens_on_Si": 0.62, "share_of_its_oxygens_on_Hf": 0.0}, "W": {"effective_coordination_number": 4.42, "oxygen_bond_angstrom": 1.819, "share_of_its_oxygens_on_Si": 0.19, "share_of_its_oxygens_on_Hf": 0.54}}, "Si_O_Si_bridges": 44, "oxygens_on_one_Si": 8, "O_O_bonds": 0}, "structure_from_the_learned_potentials": {"cell_angstrom": [10.5, 10.5, 31.0], "elements": "O Si Si Si O O O Si O O O O O O O Si O O Si Si O O Si O O Si O O Si O Si O Si O Si O O O Si O O O O O Si Si O O O Si O O O O Si O O Si O O O O O Si O Si O Si Si Si O O O O O Hf O Hf O O Hf Hf Hf Hf Hf O O O Hf O O O O Hf O Hf O O O O O O O O O O O O O Hf O Hf Hf O Hf Hf O O O O Hf Hf O O O Hf O O Hf O Hf Hf Hf O O O Hf O O O O Hf O O O O O O O O O O O O Sr W O W O W O W W O W Sr O O O O O O", "tags": "1110101001101010110001001000111010000111111011110110101010000101001110101111211111112121212222212212122212221221222111112111222111222211221221211111111111111111111111111111", "positions_angstrom": [[9.709, 8.963, 13.34], [6.772, 9.41, 10.781], [0.637, 8.362, 13.955], [6.634, 8.382, 7.747], [8.375, 2.017, 12.484], [3.826, 2.789, 9.062], [7.442, 8.292, 11.78], [9.465, 2.589, 8.514], [0.504, 2.255, 8.051], [8.806, 6.527, 12.802], [1.3, 0.85, 10.251], [0.215, 10.23, 8.008], [5.37, 9.506, 11.599], [9.564, 5.928, 6.327], [7.802, 0.132, 10.847], [0.152, 10.073, 6.373], [0.509, 1.77, 12.684], [6.901, 2.498, 10.281], [8.408, 1.641, 6.078], [4.251, 2.934, 7.522], [5.741, 6.997, 7.749], [4.401, 1.059, 10.674], [5.97, 5.375, 7.67], [7.142, 5.053, 6.606], [9.868, 5.49, 10.651], [5.689, 0.572, 6.34], [8.088, 7.968, 7.204], [10.138, 7.206, 8.638], [1.729, 1.421, 11.722], [3.064, 8.927, 10.84], [6.438, 4.013, 10.509], [8.391, 1.663, 7.713], [3.978, 2.628, 10.632], [6.766, 9.087, 9.189], [2.854, 0.858, 6.386], [1.548, 0.157, 5.713], [4.211, 0.313, 5.67], [2.576, 2.812, 11.451], [0.072, 6.873, 10.112], [9.834, 4.101, 12.861], [4.968, 3.816, 11.181], [0.812, 0.894, 15.98], [3.725, 6.585, 12.083], [4.683, 4.481, 7.223], [8.987, 8.053, 12.23], [3.898, 10.204, 11.419], [7.426, 4.757, 11.591], [9.392, 2.226, 10.091], [3.076, 2.492, 6.46], [1.085, 4.829, 17.343], [1.663, 6.782, 10.333], [6.43, 4.784, 9.105], [9.912, 8.104, 10.928], [9.149, 4.119, 8.118], [8.987, 5.153, 11.963], [2.651, 0.53, 7.996], [1.545, 9.315, 14.773], [9.586, 7.378, 7.104], [9.504, 0.503, 5.679], [8.792, 3.213, 5.679], [6.974, 1.133, 5.489], [1.475, 7.664, 12.728], [6.045, 9.573, 6.834], [8.117, 1.681, 10.943], [5.433, 1.809, 7.376], [8.686, 4.574, 6.624], [2.754, 0.351, 12.422], [9.689, 2.5, 13.288], [2.576, 7.509, 11.5], [1.196, 0.878, 8.63], [1.971, 6.122, 17.745], [10.424, 8.464, 6.207], [8.535, 7.886, 21.896], [0.219, 0.614, 20.615], [8.442, 2.575, 21.902], [10.058, 4.496, 21.33], [10.197, 1.348, 23.696], [6.417, 1.24, 17.859], [8.169, 5.105, 21.125], [7.968, 2.143, 16.872], [7.804, 8.873, 17.994], [1.262, 2.078, 19.486], [10.185, 9.139, 21.205], [6.943, 8.98, 21.38], [6.697, 5.128, 25.084], [5.061, 6.348, 17.769], [4.949, 9.08, 25.449], [6.933, 2.452, 19.687], [4.949, 7.712, 23.978], [1.378, 8.758, 19.892], [3.193, 3.877, 23.498], [6.697, 6.595, 23.69], [10.201, 3.877, 23.501], [10.197, 5.126, 25.087], [3.195, 1.348, 23.693], [8.808, 1.426, 20.224], [4.944, 3.83, 25.449], [1.45, 9.076, 25.45], [5.09, 7.882, 21.762], [10.196, 6.596, 23.694], [5.714, 0.179, 21.309], [1.449, 3.829, 25.461], [1.446, 1.019, 25.511], [8.447, 1.022, 25.51], [5.434, 1.334, 13.768], [8.444, 6.274, 25.508], [6.704, 3.875, 23.501], [4.948, 1.02, 25.503], [3.631, 6.116, 15.147], [4.948, 2.461, 23.977], [6.705, 9.124, 23.495], [0.617, 7.286, 18.87], [1.447, 7.711, 23.976], [1.446, 6.273, 25.508], [8.448, 7.713, 23.976], [3.316, 4.25, 21.364], [8.314, 5.127, 15.144], [5.26, 4.862, 20.59], [8.457, 10.345, 21.455], [4.873, 2.635, 21.851], [10.197, 10.373, 25.081], [2.979, 8.446, 21.173], [3.023, 0.117, 21.059], [3.39, 3.196, 14.401], [3.199, 6.597, 23.694], [6.7, 10.376, 25.08], [10.199, 9.125, 23.494], [3.167, 6.186, 20.86], [6.814, 3.75, 21.262], [0.345, 5.95, 20.317], [1.446, 2.464, 23.985], [8.449, 2.465, 23.983], [3.196, 10.372, 25.08], [8.452, 3.831, 25.46], [1.236, 7.951, 22.029], [3.254, 2.684, 19.982], [3.196, 5.125, 25.085], [6.701, 1.347, 23.69], [4.71, 0.816, 18.903], [4.949, 6.273, 25.511], [8.451, 9.079, 25.451], [5.022, 6.779, 19.812], [3.196, 9.124, 23.493], [5.313, 2.37, 16.49], [0.854, 8.76, 17.237], [3.398, 0.474, 15.626], [3.858, 8.267, 19.426], [10.091, 1.388, 18.199], [10.015, 3.128, 19.897], [7.829, 0.141, 18.971], [9.423, 8.407, 19.312], [9.528, 2.256, 14.83], [3.414, 8.66, 16.668], [1.485, 3.456, 18.009], [5.792, 6.57, 13.212], [4.376, 1.86, 15.034], [0.098, 7.039, 14.774], [4.386, 7.202, 16.324], [6.696, 8.007, 19.542], [1.934, 10.052, 16.652], [8.547, 7.37, 16.688], [9.499, 1.23, 16.494], [4.382, 1.152, 20.605], [1.462, 3.383, 21.576], [9.517, 6.052, 15.936], [2.041, 5.002, 13.697], [5.774, 7.666, 15.348], [10.03, 5.509, 17.715], [6.338, 9.912, 17.129], [2.107, 0.508, 18.163], [0.661, 4.766, 15.751], [8.926, 10.08, 16.423]]}, "structure_after_r2SCAN": {"cell_angstrom": [10.5, 10.5, 31.0], "elements": "O Si Si Si O O O Si O O O O O O O Si O O Si Si O O Si O O Si O O Si O Si O Si O Si O O O Si O O O O O Si Si O O O Si O O O O Si O O Si O O O O O Si O Si O Si Si Si O O O O O Hf O Hf O O Hf Hf Hf Hf Hf O O O Hf O O O O Hf O Hf O O O O O O O O O O O O O Hf O Hf Hf O Hf Hf O O O O Hf Hf O O O Hf O O Hf O Hf Hf Hf O O O Hf O O O O Hf O O O O O O O O O O O O Sr W O W O W O W W O W Sr O O O O O O", "tags": "1110101001101010110001001000111010000111111011110110101010000101001110101111211111112121212222212212122212221221222111112111222111222211221221211111111111111111111111111111", "positions_angstrom": [[9.788, 9.019, 13.34], [6.824, 9.424, 10.787], [0.742, 8.477, 13.965], [6.634, 8.382, 7.747], [8.427, 2.016, 12.507], [3.826, 2.789, 9.062], [7.517, 8.324, 11.785], [9.465, 2.589, 8.514], [0.504, 2.255, 8.051], [8.886, 6.556, 12.812], [1.311, 0.829, 10.24], [0.215, 10.23, 8.008], [5.428, 9.527, 11.614], [9.564, 5.928, 6.327], [7.848, 0.152, 10.81], [0.152, 10.073, 6.373], [0.538, 1.746, 12.651], [6.942, 2.524, 10.301], [8.408, 1.641, 6.078], [4.251, 2.934, 7.522], [5.741, 6.997, 7.749], [4.453, 1.057, 10.633], [5.97, 5.375, 7.67], [7.142, 5.053, 6.606], [9.894, 5.518, 10.632], [5.689, 0.572, 6.34], [8.088, 7.968, 7.204], [10.138, 7.206, 8.638], [1.764, 1.397, 11.708], [3.154, 8.927, 10.772], [6.466, 4.036, 10.528], [8.391, 1.663, 7.713], [4.012, 2.625, 10.632], [6.766, 9.087, 9.189], [2.854, 0.858, 6.386], [1.548, 0.157, 5.713], [4.211, 0.313, 5.67], [2.612, 2.78, 11.44], [0.107, 6.894, 10.113], [9.874, 4.117, 12.82], [4.993, 3.818, 11.175], [1.07, 1.113, 15.953], [3.773, 6.615, 12.086], [4.683, 4.481, 7.223], [9.062, 8.087, 12.252], [3.956, 10.208, 11.385], [7.466, 4.802, 11.58], [9.413, 2.24, 10.088], [3.076, 2.492, 6.46], [1.343, 5.058, 17.432], [1.699, 6.812, 10.332], [6.43, 4.784, 9.105], [9.965, 8.131, 10.929], [9.149, 4.119, 8.118], [9.031, 5.188, 11.957], [2.651, 0.53, 7.996], [1.641, 9.456, 14.764], [9.586, 7.378, 7.104], [9.504, 0.503, 5.679], [8.792, 3.213, 5.679], [6.974, 1.133, 5.489], [1.568, 7.783, 12.721], [6.045, 9.573, 6.834], [8.151, 1.7, 10.968], [5.433, 1.809, 7.376], [8.686, 4.574, 6.624], [2.802, 0.326, 12.383], [9.758, 2.529, 13.274], [2.632, 7.541, 11.485], [1.196, 0.878, 8.63], [2.234, 6.379, 17.731], [10.424, 8.464, 6.207], [8.853, 8.204, 21.965], [0.525, 0.873, 20.644], [8.785, 2.898, 21.96], [10.374, 4.746, 21.404], [10.526, 1.694, 23.774], [6.708, 1.482, 17.898], [8.502, 5.388, 21.132], [8.281, 2.408, 16.965], [8.099, 9.133, 18.098], [1.588, 2.312, 19.555], [10.496, 9.424, 21.289], [7.25, 9.288, 21.475], [7.026, 5.473, 25.162], [5.26, 6.514, 17.881], [5.277, 9.425, 25.527], [7.233, 2.741, 19.762], [5.277, 8.057, 24.056], [1.696, 9.002, 19.939], [3.521, 4.223, 23.576], [7.025, 6.941, 23.768], [10.529, 4.222, 23.579], [10.525, 5.472, 25.165], [3.524, 1.693, 23.771], [9.108, 1.716, 20.293], [5.273, 4.176, 25.527], [1.778, 9.422, 25.528], [5.401, 8.206, 21.839], [10.525, 6.941, 23.772], [6.027, 0.493, 21.34], [1.778, 4.175, 25.539], [1.775, 1.364, 25.589], [8.775, 1.368, 25.588], [5.542, 1.467, 13.558], [8.772, 6.62, 25.586], [7.033, 4.22, 23.579], [5.277, 1.366, 25.581], [3.88, 6.233, 15.164], [5.276, 2.807, 24.055], [7.033, 9.47, 23.573], [0.911, 7.548, 18.948], [1.775, 8.056, 24.054], [1.774, 6.618, 25.586], [8.776, 8.059, 24.054], [3.618, 4.572, 21.452], [8.502, 5.278, 15.34], [5.571, 5.169, 20.703], [8.767, 10.653, 21.518], [5.184, 2.944, 21.92], [10.526, 10.719, 25.159], [3.306, 8.766, 21.234], [3.325, 0.456, 21.078], [3.585, 3.312, 14.42], [3.527, 6.942, 23.772], [7.028, 10.722, 25.158], [10.528, 9.471, 23.572], [3.482, 6.505, 20.932], [7.136, 4.059, 21.334], [0.698, 6.194, 20.399], [1.775, 2.809, 24.063], [8.778, 2.811, 24.061], [3.525, 10.718, 25.158], [8.781, 4.176, 25.538], [1.569, 8.3, 22.103], [3.56, 3.003, 20.052], [3.524, 5.471, 25.163], [7.029, 1.693, 23.768], [4.991, 1.172, 18.936], [5.277, 6.618, 25.589], [8.779, 9.425, 25.529], [5.341, 7.071, 19.9], [3.525, 9.47, 23.571], [5.657, 2.44, 16.328], [1.076, 8.993, 17.279], [3.637, 0.563, 15.508], [4.197, 8.564, 19.489], [10.44, 1.634, 18.232], [10.372, 3.377, 19.958], [8.129, 0.426, 19.026], [9.731, 8.66, 19.386], [9.677, 2.372, 14.824], [3.598, 8.81, 16.688], [1.801, 3.703, 18.088], [5.789, 6.705, 13.37], [4.612, 1.958, 14.942], [0.253, 7.14, 14.788], [4.538, 7.317, 16.432], [7.011, 8.283, 19.634], [2.157, 10.248, 16.634], [8.812, 7.583, 16.792], [9.784, 1.463, 16.56], [4.705, 1.488, 20.657], [1.787, 3.648, 21.692], [9.728, 6.224, 16.067], [2.188, 5.143, 13.822], [5.935, 7.816, 15.491], [10.296, 5.712, 17.841], [6.618, 10.147, 17.22], [2.409, 0.709, 18.112], [0.862, 4.937, 15.859], [9.202, 10.316, 16.507]]}, "run_times": ["melt and quench of 2 cells with the learned potential PET-MAD, 64 runs (172 atoms): 2,326 to 5,954 s each on 4 vCPUs (AMD EPYC, Intel Xeon).", "r²SCAN relaxation, 128 runs (172 atoms): 147 to 1,812 s each on 16 vCPUs (AMD EPYC, Intel Xeon).", "HSE06 single point, 4 runs (172 atoms): 486 to 867 s each on 16 vCPUs (AMD EPYC, Intel Xeon)."]}